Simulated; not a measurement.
{"formula": "Cs2CuCl3F", "space_group": "Immm", "property": "effective masses", "method": {"name": "r²SCAN+rVV10 without spin–orbit coupling or phonons, as the bare bands' conductivity masses, averaged over each edge's carriers at 300 K", "program": "The DFT code and BoltzTraP2 26.3.1", "known_error": "We have no test on magnets, whose masses depend strongly on the functional."}, "notes": ["A carrier's mass is the harmonic mean over directions.", "The distance to the next band is the least at one k-point, among the states within 0.1 eV of the edge.", "The moments are held in their order, which a real crystal may have lost at 300 K. Another order, even of nearly the same energy, can halve or double a heavy mass.", "Values are capped at 50 mₑ. A heavier mass is only rough, and the interpolation's noise can make it far too light.", "The remaining notes are on the crystal's structure and ground state.", "Without a U, the gap in r²SCAN+rVV10 of a compound with moments on an open d shell can be several times too narrow.", "r²SCAN+rVV10 can choose the wrong magnetic order, or give one to a crystal that really has none."], "caution": "Some of these results are doubtful; see the notes after them.", "structure": {"cell": {"a": 4.625, "b": 5.302, "c": 15.552}, "sites": [["Cs", "4i", 0, 0, 0.3696], ["Cu", "2a", 0, 0, 0], ["Cl", "2b", 0, 0.5, 0.5], ["Cl", "4i", 0, 0, 0.1451], ["F", "2d", 0.5, 0, 0.5]], "relaxed_in": "r²SCAN+rVV10", "starting_structure": "a calculated one from the Alexandria database"}, "values": {"electron_mass_mₑ": 1.5, "electron_masses_by_direction_mₑ": {"along a": 0.53, "along c": 14, "along b": "over 50"}, "electron_density_of_states_mass_mₑ": 4.6, "effective_density_of_conduction_states_at_300_K_per_cm3": 2.5e+20, "distance_to_the_next_conduction_band_of_its_spin_eV": 4.13, "hole_mass_mₑ": 2.7, "hole_masses_by_direction_mₑ": {"along b": 1.1, "along a": 4.3, "along c": "over 50"}, "hole_density_of_states_mass_mₑ": 6.8, "effective_density_of_valence_states_at_300_K_per_cm3": 4.4e+20, "distance_to_the_next_valence_band_of_its_spin_eV": 0.24}, "ground_state": {"method": "r²SCAN+rVV10", "program": "dft", "energy_above_hull_meV_per_atom": 84, "magnetic_order": "antiferromagnetic"}, "notes_on_the_results": {"notes": ["Electrons: 0.53 mₑ along a, 13.5 along c and 91 along b, with a harmonic mean of 1.53. Their density-of-states mass, with all bands and valleys, is 4.64 mₑ. At the edge's own wavevector, the next band of its spin lies 5.02 eV higher. Among the states within 0.1 eV of the edge, that vertical distance falls to about 4.13 eV.", "Holes: 1.12 mₑ along b, 4.31 along a and 350 along c, with a harmonic mean of 2.67. Their density-of-states mass, with all bands and valleys, is 6.76 mₑ. At the edge's own wavevector, the next band of its spin lies 0.76 eV lower. Among the states within 0.1 eV of the edge, that vertical distance falls to about 0.24 eV.", "The gap of these bands, 0.83 eV, is well under HSE06's, 2.93, but HSE06 can overstate the gaps of such compounds, so either may be the nearer.", "The magnetic cell is twice as large as the crystal's primitive cell. That folds the bands, so the next band can be the same one, brought from another wavevector."]}, "run_times": {"this_property": ["r²SCAN+rVV10 single point with band energies, 6 runs (14 atoms, 108 k-points, spin-polarised): from 20 s (bands at 1 k-point) to 60 s (bands at 264 k-points) on 16 vCPUs, summing to 4.0 min.", "BoltzTraP2, band interpolation and Boltzmann transport (14 atoms, 6 bands, 562 irreducible k-points): 7 s on 4 vCPUs (AMD EPYC).", "Together these used 64 vCPU-minutes."]}}